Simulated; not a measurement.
{"property": "core-level binding energies and their shifts (XPS)", "surface": "Ru(0001), with a full layer of H in fcc hollows", "species": "ZrCp(NMe2)3 ((cyclopentadienyl)tris(dimethylamido)zirconium), after a reaction on the surface. It has become C11H24N3Zr (with H from the slab, with no bond to the surface). Within the slab 3 Ru–H bonds opened.", "structure_from": "r²SCAN+rVV10 in our DFT code relaxed it, after a search with a learned potential. That search was for the whole adsorbate and met this product on the way, so other products may lie lower, and the barrier to it wasn't calculated. In that functional it lies at -1.54 eV from the clean slab and the free adsorbate.", "series": ["Core levels of the products of the adsorption of compounds of Zr on Ru(0001), with a full layer of H in fcc hollows, changing the ligands", "Core levels of the products of the adsorption of ZrCp(NMe2)3 on Ru(0001), changing how the surface is ended"], "slab": "The slab was cut from the bulk crystal, with 4 atomic layers. The lowest 2 are held at the bulk's places. Here its cell has 64 Ru, 39 H, Zr, 11 C and 3 N in all, on 1.01 nm², which makes 0.99 of the added species per nm².", "definition": "A binding energy is the energy that takes one electron out of that atom's core shell, with the other electrons relaxed and the nuclei held, as in the main line of an X-ray photoelectron spectrum (XPS). It counts from the Fermi level. For a shift from a gas, the clean face's work function is added. A shift is this line less the other, so that a positive one is a higher binding energy. Its initial-state part is the change in the depth of the shell's Kohn–Sham level without a hole, and its final-state part is the rest, which is negative where the hole is better screened. Satellites, multiplets and vibrations are left out.", "method": "Plane-wave PAW DFT in VASP 6.6.1, in r²SCAN, RPBE and PBEsol, all on that one structure, with a cutoff of 450 eV, real-space projectors, Gaussian smearing of 0.15 eV, a shifted 3×3 mesh, and the Coulomb kernel cut off across the vacuum. The PAW files are Ru, H, Zr_sv, C and N_GW. Each energy is the difference of two self-consistent total energies, with and without the hole (ΔSCF). The hole is spherical and has no spin, and the rest of the core is frozen. The runs have no spin. The electron goes to the Fermi level. Our own classical correction, for a charge and its mirror image with the calculated dipole, takes out the repulsion of the hole's periodic images. Charges are Bader's, from critic2, and count the hole's own. They're only a rough guide to a shift, since a hole makes its atom's basin swell, and the border between two atoms of one element moves easily. So a species' gain of Bader electrons overstates what the hole draws from the slab, most of all where its atom is bonded to the surface. A bond here is a distance within about 0.4 Å of the sum of two covalent radii.", "scale": "The calculation gives only differences, so each functional is made to match one measured line of each element, which no shift depends on: Zr 3d5/2 at 178.8 eV from the Fermi level in zirconium (as given by the X-Ray Data Booklet); N 1s at 405.52 eV in NH3 gas (as given by Jana and Herbert, 2023); C 1s at 290.84 eV in CH4 gas (as given by Wang and Chong, 2025); Ru 3d5/2 at 280 eV from the Fermi level in ruthenium (as given by the X-Ray Data Booklet).", "known_errors": "Our lab check was on faces of metals, clean and with atoms or small molecules. r²SCAN missed 19 measured shifts of the substrate's own top atoms by 0.07 eV on average, or 20% of their mean size (RPBE by 0.06 eV and PBEsol by 0.06 eV), and by 0.1 at most, and had the right sign in 15 of the 15 of 0.2 eV or more. It missed 34 binding energies by 0.20 eV on average, or 0.05% (RPBE by 0.26 eV and PBEsol by 0.27 eV), and by 0.7 at most. In a change of those from one species or surface to another it missed by 0.29 eV, or 23% of the changes' mean size. That met our own marks. It had no case like this one, with such a species on this sort of substrate, so these values' errors may be larger. A transition metal's own line in a compound is less sure: r²SCAN missed 6 measured shifts of Ti, Cr, Fe and Co between gases by 0.45 eV on average, or 18% (HSE06 by 0.30 eV). The scale of Zr is set in a metallic crystal, and carries over to other materials less well. On such scales r²SCAN's binding energies of gases were off from measurements by -0.1 to +0.1 eV for Sn, -1.2 to -0.3 eV for Ti, -1.1 to -0.3 eV for Cr, +0.3 to +0.4 eV for Fe and +0.2 to +0.9 eV for Co (at most 0.3%), and no other element was tested. A distance between such a line and another element's has that error too, and shifts between like compounds should be surer. On the molecules by which we chose the PAW files, r²SCAN's shifts differed on average from those of all-electron PySCF, whose whole core relaxes, by 0.05 eV for Zr (2%; 4 molecules; 0.05 eV in the final-state part alone), 0.04 eV for N (1%; 8 molecules; 0.02 eV in the final-state part alone), 0.05 eV for C (1%; 10 molecules; 0.03 eV in the final-state part alone) and 0.34 eV for Ru (5%; 3 molecules; 0.07 eV in the final-state part alone). In tests on Al, Cu or Ru, a line moved by 0.02 eV on average and 0.07 at most with the holes twice as far apart, at the same coverage (6 holes, in PBEsol); by 0.01 eV on average and 0.02 at most with a finer k-mesh (6 holes, in PBEsol); by 0.04 eV on average and 0.14 at most with a cutoff of 600 eV and exact projectors (6 holes, in r²SCAN). At the top of a tall species the holes' distance moved one by 0.11 eV. No thicker slab of a metal was tested. No shift of a surface species from a free molecule was checked against measurements, and such a one also has the error of the face's vacuum level. The lines are for this coverage, and include the field of the species in the other cells. In three PBEsol tests outside metals, a quarter of the coverage moved a line by 0.14 to 0.37 eV, or 14 to 27% of the species' change to the vacuum level. A line also depends on its structure: bonds 0.02 Å shorter moved one molecule's Hf 4f by 0.22 eV.", "substrate": {"about": "Its own lines are of a hole in a supercell of 96 atoms of the bulk crystal, at the slab's calculated lattice. The scales' crystals have lattices of their own, so even a pure metal's line can differ a little from the one that sets its scale.", "binding_energy_eV": {"Ru 3d5/2": {"r²SCAN": 279.99, "RPBE": 280.0, "PBEsol": 279.99}}, "clean_face's_work_function_eV": {"r²SCAN": 5.0, "RPBE": 4.84, "PBEsol": 5.03}, "work_function_with_the_species_in_r²SCAN_eV": 2.54}, "lines": [{"line": "Zr 3d5/2", "atom": "Zr1", "which_is": "Zr in C11H24N3Zr (which has no bond to the surface), bonded to 3 N and 5 C", "atoms_like_it_with_itself": 1, "bond_lengths_ang": {"N": [2.0, 2.06, 2.37], "C": [2.5, 2.51, 2.51, 2.53, 2.55]}, "height_over_the_clean_face's_outermost_heavy_atom_ang": 4.6, "doubt": "The hole draws much of an electron from the slab, although its species has no bond to the surface. That state may be weak in a spectrum, whose main line would then lie higher.", "binding_energy_eV": {"r²SCAN": 181.26, "RPBE": 181.09, "PBEsol": 180.97}, "shifts": [{"from": "free ZrCp(NMe2)3's Zr bonded to 3 N and 5 C", "eV": {"r²SCAN": 0.8, "RPBE": 0.67, "PBEsol": 0.81}, "initial-state_part_in_r²SCAN_eV": 2.82, "final-state_part_in_r²SCAN_eV": -2.02}], "in_r²SCAN": {"bader_charge_without_and_with_the_hole_e": [2.24, 1.96], "species'_gain_of_bader_electrons_with_the_hole": 0.91, "correction_for_the_hole's_images_already_included_eV": -0.01}}, {"line": "N 1s", "atom": "N2", "which_is": "N in C11H24N3Zr (which has no bond to the surface), bonded to H, 2 C and Zr", "atoms_like_it_with_itself": 1, "bond_lengths_ang": {"H": [1.04], "C": [1.48, 1.48], "Zr": [2.37]}, "height_over_the_clean_face's_outermost_heavy_atom_ang": 3.4, "doubt": "With a hole in every cell the work function is under 2 eV, so the species probably draws too many electrons. In one such test, putting the holes twice as far apart cut those by 30%, and the line by 0.11 eV. The hole draws much of an electron from the slab, although its species has no bond to the surface. That state may be weak in a spectrum, whose main line would then lie higher.", "binding_energy_eV": {"r²SCAN": 400.66, "RPBE": 400.65, "PBEsol": 400.61}, "shifts": [{"from": "free ZrCp(NMe2)3's N bonded to 2 C and Zr (the mean of 3 such atoms, at 402.79 eV in r²SCAN, which lie from 402.59 to 402.92)", "eV": {"r²SCAN": 2.87, "RPBE": 2.75, "PBEsol": 2.65}, "initial-state_part_in_r²SCAN_eV": 4.05, "final-state_part_in_r²SCAN_eV": -1.18}], "in_r²SCAN": {"bader_charge_without_and_with_the_hole_e": [-1.23, -1.24], "species'_gain_of_bader_electrons_with_the_hole": 0.53, "correction_for_the_hole's_images_already_included_eV": -0.05}}, {"line": "C 1s", "atom": "C3", "which_is": "C in C11H24N3Zr (which has no bond to the surface), bonded to 3 H and N", "atoms_like_it_with_itself": 1, "bond_lengths_ang": {"H": [1.09, 1.1, 1.1], "N": [1.44]}, "height_over_the_clean_face's_outermost_heavy_atom_ang": 3.9, "doubt": "With a hole in every cell the work function is under 2 eV, so the species probably draws too many electrons. In one such test, putting the holes twice as far apart cut those by 30%, and the line by 0.11 eV. The hole draws much of an electron from the slab, although its species has no bond to the surface. That state may be weak in a spectrum, whose main line would then lie higher.", "binding_energy_eV": {"r²SCAN": 286.42, "RPBE": 286.36, "PBEsol": 286.28}, "shifts": [{"from": "free ZrCp(NMe2)3's C bonded to 3 H and N", "eV": {"r²SCAN": 0.62, "RPBE": 0.47, "PBEsol": 0.5}, "initial-state_part_in_r²SCAN_eV": 1.97, "final-state_part_in_r²SCAN_eV": -1.35}], "in_r²SCAN": {"bader_charge_without_and_with_the_hole_e": [0.39, -0.76], "species'_gain_of_bader_electrons_with_the_hole": 0.49, "correction_for_the_hole's_images_already_included_eV": -0.06}}, {"line": "C 1s", "atom": "C4", "which_is": "C in C11H24N3Zr (which has no bond to the surface), bonded to 3 H and N", "atoms_like_it_with_itself": 5, "bond_lengths_ang": {"H": [1.1, 1.1, 1.11], "N": [1.45]}, "height_over_the_clean_face's_outermost_heavy_atom_ang": 3.9, "doubt": "With a hole in every cell the work function is under 2 eV, so the species probably draws too many electrons. In one such test, putting the holes twice as far apart cut those by 30%, and the line by 0.11 eV. The hole draws much of an electron from the slab, although its species has no bond to the surface. That state may be weak in a spectrum, whose main line would then lie higher.", "binding_energy_eV": {"r²SCAN": 286.65, "RPBE": 286.58, "PBEsol": 286.5}, "shifts": [{"from": "free ZrCp(NMe2)3's C bonded to 3 H and N", "eV": {"r²SCAN": 0.84, "RPBE": 0.68, "PBEsol": 0.73}, "initial-state_part_in_r²SCAN_eV": 2.45, "final-state_part_in_r²SCAN_eV": -1.61}], "in_r²SCAN": {"bader_charge_without_and_with_the_hole_e": [0.32, -0.8], "species'_gain_of_bader_electrons_with_the_hole": 0.56, "range_of_the_like_atoms'_initial-state_shifts_from_this_one_eV": [-0.09, 0.18], "correction_for_the_hole's_images_already_included_eV": -0.05}}, {"line": "N 1s", "atom": "N5", "which_is": "N in C11H24N3Zr (which has no bond to the surface), bonded to 2 C and Zr", "atoms_like_it_with_itself": 2, "bond_lengths_ang": {"C": [1.45, 1.45], "Zr": [2.06]}, "height_over_the_clean_face's_outermost_heavy_atom_ang": 6.4, "doubt": "With a hole in every cell the work function is under 2 eV, so the species probably draws too many electrons. In one such test, putting the holes twice as far apart cut those by 30%, and the line by 0.11 eV. The hole draws much of an electron from the slab, although its species has no bond to the surface. That state may be weak in a spectrum, whose main line would then lie higher.", "binding_energy_eV": {"r²SCAN": 399.26, "RPBE": 399.22, "PBEsol": 399.31}, "shifts": [{"from": "free ZrCp(NMe2)3's N bonded to 2 C and Zr (the mean of 3 such atoms, at 402.79 eV in r²SCAN, which lie from 402.59 to 402.92)", "eV": {"r²SCAN": 1.47, "RPBE": 1.32, "PBEsol": 1.35}, "initial-state_part_in_r²SCAN_eV": 2.7, "final-state_part_in_r²SCAN_eV": -1.23}], "in_r²SCAN": {"bader_charge_without_and_with_the_hole_e": [-1.28, -1.21], "species'_gain_of_bader_electrons_with_the_hole": 0.78, "range_of_the_like_atoms'_initial-state_shifts_from_this_one_eV": [0.0, 0.1], "correction_for_the_hole's_images_already_included_eV": -0.12}}, {"line": "C 1s", "atom": "C6", "which_is": "C in C11H24N3Zr (which has no bond to the surface), bonded to H, 2 C and Zr", "atoms_like_it_with_itself": 5, "bond_lengths_ang": {"H": [1.08], "C": [1.42, 1.42], "Zr": [2.51]}, "height_over_the_clean_face's_outermost_heavy_atom_ang": 5.3, "doubt": "With a hole in every cell the work function is under 2 eV, so the species probably draws too many electrons. In one such test, putting the holes twice as far apart cut those by 30%, and the line by 0.11 eV. The hole draws much of an electron from the slab, although its species has no bond to the surface. That state may be weak in a spectrum, whose main line would then lie higher.", "binding_energy_eV": {"r²SCAN": 285.65, "RPBE": 285.59, "PBEsol": 285.64}, "shifts": [{"from": "free ZrCp(NMe2)3's C bonded to H, 2 C and Zr", "eV": {"r²SCAN": 0.82, "RPBE": 0.69, "PBEsol": 0.77}, "initial-state_part_in_r²SCAN_eV": 2.31, "final-state_part_in_r²SCAN_eV": -1.49}], "in_r²SCAN": {"bader_charge_without_and_with_the_hole_e": [-0.19, -1.3], "species'_gain_of_bader_electrons_with_the_hole": 0.75, "range_of_the_like_atoms'_initial-state_shifts_from_this_one_eV": [-0.23, 0.09], "correction_for_the_hole's_images_already_included_eV": -0.05}}, {"line": "Ru 3d5/2", "atom": "Ru7", "which_is": "surface Ru bonded to 2 H and 9 Ru", "atoms_like_it_with_itself": 3, "bond_lengths_ang": {"H": [1.87, 1.88], "Ru": "2.59 to 2.72"}, "height_over_the_clean_face's_outermost_heavy_atom_ang": 0.0, "binding_energy_eV": {"r²SCAN": 279.72, "RPBE": 279.73, "PBEsol": 279.72}, "shifts": [{"from": "the substrate's own line", "eV": {"r²SCAN": -0.28, "RPBE": -0.27, "PBEsol": -0.27}, "initial-state_part_in_r²SCAN_eV": -0.22, "final-state_part_in_r²SCAN_eV": -0.06}], "in_r²SCAN": {"bader_charge_without_and_with_the_hole_e": [0.08, -0.22], "correction_for_the_hole's_images_already_included_eV": 0.0}}], "agreement_of_the_functionals": {"shifts_whose_sign_they_agree_on": 7, "shifts_whose_sign_they_disagree_on": 0, "their_mean_span": "0.14 eV, or 12% of the shifts' mean size"}, "clean_face's_top_atoms'_binding_energies_in_r²SCAN_eV": ["Ru bonded to 3 H and 9 Ru, 0.0 Å deep: 279.77", "Ru bonded to 12 Ru, 2.1 Å deep: 280.10"], "structure": {"about": "In Å, with z along the outward normal. The atoms with lines are numbered, and the rest of the species and the slab's nearest atoms follow.", "cell_ang": [[10.788, 0.0, 0.0], [-5.394, 9.343, 0.0], [0.0, 0.0, 25.0]], "atoms": ["Zr1 0.00 0.00 0.00", "N2 0.90 1.83 -1.20", "C3 0.14 -3.21 -0.70", "C4 2.02 -1.71 -0.71", "N5 1.02 0.40 1.75", "C6 -2.14 -1.14 0.66", "Ru7 -0.15 2.89 -4.64", "H 0.79 1.67 -2.22", "C -2.32 -0.78 -0.70", "C -2.33 0.62 -0.78", "C -2.17 1.14 0.53", "C -2.06 0.05 1.42", "H -2.07 -2.14 1.05", "H -2.40 -1.46 -1.54", "H -2.45 1.20 -1.69", "H -2.15 2.19 0.80", "H -1.92 0.11 2.49", "N 0.59 -1.85 -0.49", "H 2.60 -2.35 -0.03", "H 2.30 -1.94 -1.74", "H 2.35 -0.67 -0.51", "H 0.53 -3.87 0.08", "H 0.48 -3.59 -1.67", "H -0.95 -3.26 -0.69", "C 0.71 1.55 2.57", "C 1.91 -0.49 2.46", "H 0.30 1.27 3.55", "H 1.61 2.16 2.75", "H -0.02 2.20 2.08", "H 2.88 0.00 2.66", "H 1.49 -0.78 3.44", "H 2.10 -1.40 1.89", "C 2.35 2.02 -0.96", "C 0.20 3.10 -0.91", "H 2.54 2.11 0.11", "H 2.71 2.91 -1.48", "H 2.91 1.17 -1.37", "H 0.68 3.93 -1.44", "H -0.84 3.04 -1.24", "H 0.24 3.31 0.17", "H -1.50 2.12 -3.59", "H -0.16 4.45 -3.60", "H -4.22 6.80 -3.60", "H -5.58 4.44 -3.57", "H -2.87 -0.22 -3.60", "H -6.92 6.79 -3.57", "H -0.16 -0.19 -3.56", "H -1.51 6.79 -3.57", "H 3.86 2.11 -3.60", "H 2.51 -0.18 -3.58", "Ru -0.18 1.34 -6.72", "Ru 1.17 3.68 -6.72", "H 2.51 4.44 -3.57", "Ru -1.53 3.68 -6.72", "Ru 1.17 0.59 -4.63", "Ru 2.50 2.89 -4.64", "Ru 1.18 5.22 -4.61", "Ru -1.50 0.57 -4.61", "Ru -1.53 5.23 -4.61", "Ru -2.88 2.91 -4.61", "H -4.21 2.11 -3.57", "Ru -2.87 7.57 -4.62", "H 1.18 6.79 -3.58", "Ru -4.22 5.23 -4.62"]}, "run_times": ["the ground state of a slab in VASP, in PBEsol and then RPBE and then r²SCAN (118 atoms): 1,608 s on 16 vCPUs (AMD EPYC).", "a core hole of a slab in VASP, in PBEsol and then RPBE and then r²SCAN, 7 runs (118 atoms): 1,501 to 3,494 s each on 16 vCPUs (AMD EPYC, Intel Xeon)."]}